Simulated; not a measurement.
{"formula": "Rb2KTlCl6", "space_group": "P2_1/c", "property": "effective masses", "method": {"name": "r²SCAN+rVV10 without spin–orbit coupling or phonons, as the bare bands' conductivity masses, averaged over each edge's carriers at 300 K", "program": "The DFT code and BoltzTraP2 26.3.1", "known_error": "We have no test on bands as narrow as its holes', whose masses depend strongly on the functional, and whose real carriers often hop as small polarons, while in our tests the electrons' masses of 12 semiconductors were 8% off HSE06's."}, "notes": ["A carrier's mass is the harmonic mean over directions.", "The distance to the next band is the least at one k-point, among the states within 0.1 eV of the edge.", "A density-of-states mass gives the effective density of states at 300 K, and can lie under the conductivity mass where a band isn't parabolic.", "Spin–orbit coupling splits a degenerate valence top, and can make the holes' density-of-states mass lighter.", "Coordinates of k are in the reciprocal axes of the conventional cell.", "The remaining notes are on the crystal's structure and ground state.", "The gap of a halide in r²SCAN+rVV10 is typically 25 to 35% too narrow, by our tests."], "caution": "Some of these results are doubtful; see the notes after them.", "values": {"electron_mass_mₑ": 1.4, "electron_masses_by_direction_mₑ": {"along b": 1.2, "at 8° from the normal to the ab plane": 1.3, "at 8° from a": 1.7}, "electron_density_of_states_mass_mₑ": 1.2, "effective_density_of_conduction_states_at_300_K_per_cm3": 3.3e+19, "conduction_bottom_at": "Γ", "distance_to_the_next_conduction_band_eV": 0.11, "hole_mass_mₑ": 11, "hole_masses_by_direction_mₑ": {"along b": 8.6, "at 13° from a": 9.9, "at 13° from the normal to the ab plane": 17}, "hole_density_of_states_mass_mₑ": 14, "effective_density_of_valence_states_at_300_K_per_cm3": 1.3e+21, "valence_top_at": "zone-boundary point k = (0, 0.5, 0.5)", "distance_to_the_next_valence_band_eV": 0.0}, "structure": {"cell": {"a": 7.334, "b": 7.919, "c": 12.982, "beta": 124.19}, "sites": [["Rb", "4e", 0.2235, 0.0797, 0.7525], ["K", "2a", 0, 0, 0], ["Tl", "2d", 0.5, 0, 0.5], ["Cl", "4e", 0.1599, 0.1731, 0.4535], ["Cl", "4e", 0.2809, 0.717, 0.449], ["Cl", "4e", 0.3676, 0.0252, 0.2692]], "relaxed_in": "r²SCAN+rVV10", "starting_structure": "a calculated one from the Alexandria database"}, "ground_state": {"method": "r²SCAN+rVV10", "program": "dft", "energy_above_hull_meV_per_atom": 15, "magnetic_order": "none"}, "notes_on_the_results": {"notes": ["Two bands meet at the valence top, to within 5 meV.", "HSE06 puts the valence top at zone-boundary point k = (0.5, 0, 0), so the holes' masses may differ from these."]}, "run_times": {"this_property": ["r²SCAN+rVV10 single point with band energies, 5 runs (20 atoms, 18 k-points): from 19 s (bands at 32 k-points) to 2.1 min (bands at 320 k-points) on 16 vCPUs (Intel Xeon), summing to 4.6 min.", "r²SCAN+rVV10 single point with band energies (20 atoms, 18 k-points, bands at 1 k-point): 19 s on 4 vCPUs (Intel Xeon).", "BoltzTraP2, band interpolation and Boltzmann transport (20 atoms, 20 bands, 296 irreducible k-points): 5 s on 4 vCPUs (Intel Xeon).", "Together these used 76 vCPU-minutes."]}}